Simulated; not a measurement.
{"formula": "NiSbO(PO4)2", "space_group": "Pnma", "property": "refractive index and optical absorption", "method": {"name": "r²SCAN+U by independent particles, moved to HSE06's gap, without excitons, local fields, phonons or spin–orbit coupling", "program": "dft", "known_error": "We have no test on magnets, and in our tests on 54 other crystals with direct gaps over 1.2 eV, it missed the refractive index measured below the gap by 3% on average."}, "notes": ["The onsets share the error of HSE06's gap. In our tests on 44 magnetic insulators of 3d metals, HSE06 missed the measured gap, mostly an edge of absorption, by 0.7 eV on average, and was usually too wide.", "The remaining notes are on the crystal's structure and ground state.", "In our tests on oxides, the gap in r²SCAN with a U missed measured ones by 0.5 eV on average, and was about as often too wide as too narrow.", "r²SCAN+U can choose the wrong magnetic order, or give one to a crystal that really has none."], "caution": "Some of these results are doubtful; see the notes after them.", "structure": {"cell": {"a": 13.649, "b": 6.31, "c": 7.776}, "sites": [["Ni", "4a", 0, 0, 0], ["Sb", "4c", 0.1218, 0.25, 0.3399], ["P", "4c", 0.3112, 0.25, 0.4228], ["P", "4c", 0.4428, 0.25, 0.8439], ["O", "4c", 0.0085, 0.25, 0.4977], ["O", "4c", 0.0357, 0.25, 0.1439], ["O", "4c", 0.2163, 0.25, 0.5381], ["O", "4c", 0.2584, 0.25, 0.242], ["O", "4c", 0.5002, 0.25, 0.676], ["O", "8d", 0.1268, 0.5596, 0.3513], ["O", "8d", 0.1307, 0.5466, 0.9511]], "relaxed_in": "r²SCAN+U (U = 2.4 eV on Ni)", "starting_structure": "a calculated one from the Alexandria database"}, "values": {"refractive_index_at_long_wavelengths": 1.86, "electronic_permittivity": 3.45, "refractive_index_at_589_nm": 2.02, "refractive_index_at_589_nm_by_polarisation": {"along a": 2.2, "along b": 2.04, "along c": 1.81}, "birefringence_at_long_wavelengths": 0.238, "birefringence_at_589_nm": 0.389, "abbe_number": null, "onset_of_direct_absorption_at_1_per_μm_eV": 2.44, "onset_above_band_gap_eV": 0.24, "onset_of_direct_absorption_at_10_per_μm_eV": 2.82, "direct_absorption_at_589_nm_per_μm": 0, "efficiency_of_an_ideal_solar_cell_0.5_μm_thick_by_direct_absorption_percent": 12.2}, "ground_state": {"method": "r²SCAN+U", "program": "dft", "energy_above_hull_meV_per_atom": 109, "magnetic_order": "antiferromagnetic"}, "notes_on_the_results": {"notes": ["Every transition is moved up by 1.39 eV, which makes the least direct gap 2.19 eV, as in HSE06. That is also its band gap.", "The transition across r²SCAN+U's least direct gap, at Γ, is forbidden or nearly so: its Kane energy 2|p|²/m is under 0.01 eV. No transition at that point up to 3.0 eV higher has a mean Kane energy of 1 eV.", "The polarisations' onsets lie close together: their spread, from where one reaches 1 per μm to where all do, is 0.06 eV.", "Up to 9 eV, the mean ε₂, smoothed by 0.1 eV, has 5 peaks, of which the lowest in energy and the most prominent are 5.2 at 3.0 eV, 1.3 at 4.1 eV, 1.5 at 5.0 eV and 1.4 at 6.3 eV.", "The mean index rises by 0.2101 from 656 to 486 nm, for an Abbe number of 4.9, which doesn't count, since the crystal absorbs at or near those wavelengths.", "Sunlight (AM1.5G) offers 10.7 mA/cm² above the band gap of 2.19 eV, of which a film 500 nm thick on a mirror, with no reflection at its front, absorbs 7.1. With only the radiative loss of a perfect absorber with that gap, a film's efficiency would be 12.2%. That is as uncertain as the absorption near the edge.", "The shift exceeds the gap that it corrects, so the strength of the absorption near the edge is uncertain. Where that absorption is strong, the index is uncertain too, even at long wavelengths. In a magnet one shift for all transitions is crude, and those within an ion's own shell, which colour many such crystals, are missing. If p, d or f levels of Sb form a band edge, spin–orbit coupling mixes them, which can brighten a weak or forbidden transition, though not one that parity forbids."]}, "run_times": {"this_property": ["HSE06 single point with band energies (52 atoms, 18 k-points, bands at 6 k-points, spin-polarised): 1.8 min on 32 vCPUs (AMD EPYC).", "r²SCAN+U single point with independent-particle optics (52 atoms, 72 k-points, 36-point k-mesh for the optics, 361 bands, k·p interpolation between the k-points, spin-polarised): 3.1 min on 16 vCPUs (AMD EPYC).", "r²SCAN+U single point with independent-particle optics (52 atoms, 72 k-points, 1 k-point for the optics, 85 empty bands, spin-polarised): 4.9 min on 16 vCPUs (AMD EPYC).", "Together these used 3.1 vCPU-hours."]}}